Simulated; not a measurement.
{"formula": "Sr2NbWO6", "space_group": "Fm-3m", "property": "Bader charges", "method": {"name": "r²SCAN+U (U = 3 eV on W), with Bader's analysis of the density", "program": "our DFT code", "known_error": "In our tests on over 100 crystals, our DFT code's and VASP's mean charges of an element differed by 0.01 e in the median, and by about 0.3 e at most, in perchlorates, where our DFT code's match a calculation with all the electrons."}, "notes": ["A Bader charge is not an oxidation state: in a salt it's usually smaller, and in an alloy it also counts how the atoms share the space.", "Our own script averages the atoms' charges, and gives any maximum of the density on a bond between two like atoms of a non-metal or metalloid to those atoms.", "The values leave out spin–orbit coupling.", "The remaining notes are on the crystal's structure and ground state.", "The gap in r²SCAN+U may be too narrow, but a U on Mo or W can also open a gap in a crystal that is really a metal.", "The magnetic orders were compared without spin–orbit coupling, which is strong on W, and can change which is lowest.", "r²SCAN+U can choose the wrong magnetic order, or give one to a crystal that really has none."], "caution": "The crystal's structure or ground state is in some doubt; see the notes after the results.", "structure": {"cell": {"a": 8.089}, "sites": [["Sr", "8c", 0.25, 0.25, 0.25], ["Nb", "4a", 0, 0, 0], ["W", "4b", 0.5, 0.5, 0.5], ["O", "24e", 0.2448, 0, 0]], "relaxed_in": "r²SCAN+U (U = 3 eV on W)", "starting_structure": "a calculated one from the Materials Project"}, "values": {"mean_charges_e": {"Sr": 1.65, "Nb": 2.76, "W": 2.16, "O": -1.37}, "mean_basin_volumes_Å3": {"Sr": 16.6, "Nb": 8.8, "W": 11.8, "O": 13.1}}, "ground_state": {"method": "r²SCAN+U", "program": "our DFT code", "energy_above_hull_meV_per_atom": 69, "magnetic_order": "antiferromagnetic"}, "notes_on_the_results": {"notes": ["The remaining notes are on the crystal's structure and ground state.", "The lowest calculated mixture of competing phases rests on the fitted energy of W, with which that metal's compounds are usually off by 0.1 eV for each of its atoms, and seldom by over 0.3. Alloys and other metal-rich compounds of W are left out in r²SCAN+U, and one of them might lower the mixture."]}, "run_times": {"this_property": ["Our DFT code, r²SCAN+U single point with Bader charges (20 atoms, 150 k-points, spin-polarised): 26 s on 16 vCPUs (AMD EPYC)."]}}